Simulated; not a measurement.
{"material": "amorphous Ge₄₃Te₃₃Se₂₄", "family": "selector and phase-change alloys", "design": {"base": "Ge", "second": "Te", "second_percent": 33, "third": "Se", "third_percent": 24, "fourth": null, "fourth_percent": 0}, "nominal_atomic_percent": {"Ge": 43.0, "Se": 24.0, "Te": 33.0}, "method": "One cell of this glass, which learned potentials quenched from the melt and DFT then relaxed. One cell's values scatter about the glass's. The melts were cooled under a load, which was chosen to bring six trial glasses near their measured densities. So fast a quench leaves more disorder than a real glass has, and the composition may really crystallise or unmix. The cells were relaxed in r²SCAN+rVV10 at one k-point, without spin, first by VASP and then more tightly by our DFT code, which moved this cell's atoms by up to 0.24 Å. The density, the neighbours, the spectrum and HSE06's levels are our DFT code's, of the cells as it left them. The moduli, the formation energy and any dielectric constant are VASP's, of the cells as VASP had left them. A cell counts as relaxed if no force is over 0.15 eV/Å. A learned potential proposes how the ions follow a strain or a field, and directions in which it slides are pinned. That can leave one cell's modulus a fifth too high. The moduli are Voigt's averages, an upper bound. Neighbours are counted within 0.4 Å of the sum of their covalent radii but not across four-membered rings, and their means are over the atoms. The mean bond length averages each kind of bond's median. The formation energy is from the elements' crystals and molecules, whose runs had their own cutoff and k-meshes, with no correction. The electrons' responses are plain r²SCAN's. The spectrum is our DFT code's, of independent electrons on a 2×2×2 mesh, with the empty bands raised by HSE06's shift. Tauc's line is fitted where α is 100,000 to 400,000 per cm. The index is at 1550 nm, from that spectrum alone. The index leaves out the defects' absorption, below the Tauc gap or under 0.25 eV in r²SCAN. A nearly gapless cell's index can be a fifth from the others'. In plain r²SCAN this cell's gap is 0.28 eV at Γ, but 0.15 eV on the spectrum's mesh, so a gap at Γ overstates its band gap.", "check_against_measurements": {"summary": "Against measurements on chalcogenide films and glasses, this method's mean error, and its root-mean-square error in a change, were: density 3% low and 4% (32 cases, and 1 with no value); Young's modulus 14% low and 20% (32 cases); index 7% high and 11% (18 cases); dielectric constant κ 4% high and 24% (8 cases, and 2 with no value); Tauc gap 22% low and 29% (27 cases). Over amorphous materials of all sorts, they were 1% high and 2% for 50 bond lengths, and 1% high and 13% for 53 coordination numbers. Between like materials the Tauc gap did no better than predicting no change. There were too few cases to judge dielectric constant κ. No formation energy or thermal conductivity was compared. The check didn't have our DFT code's relaxation, spectra and levels, so the errors with those are untested.", "properties": {"density": {"bar": "met", "least_change_taken_as_resolved": "10%"}, "Young's modulus": {"bar": "missed, with an error in a change of 20%, against a bar of 13% and 44% for predicting no change", "least_change_taken_as_resolved": "22%"}, "refractive index": {"bar": "missed, with an error in a change of 11%, against a bar of 3.5% and 22% for predicting no change", "least_change_taken_as_resolved": "13%"}, "mean bond length": {"bar": "missed, with an error in a change of 2.7% among films, against a bar of 2% and 22% for predicting no change", "least_change_taken_as_resolved": "4%"}, "mean coordination number": {"bar": "missed, with an error in a change of 13% (15% among films), against a bar of 10% and 69% for predicting no change", "least_change_taken_as_resolved": "17%"}}, "failed": {"Tauc gap, between like materials": "an error in a change of 29%, against a bar of 9% and 24% for predicting no change"}}, "atoms_in_the_cell": {"Ge": 43, "Se": 24, "Te": 33}, "density_g_per_cm3": 5.113, "youngs_modulus_gpa": null, "mean_coordination": 2.86, "mean_bond_length_angstrom": 2.584, "formation_energy_ev_per_atom": -0.038, "refractive_index": 3.865, "tauc_gap_ev": 0.513, "bulk_modulus_gpa": null, "shear_modulus_gpa": null, "hse06_gap_between_levels_at_gamma_ev": 0.459, "failures": ["It gave no response to a field. As VASP had left it, its gap in r²SCAN is under 0.25 eV, which is too narrow for a finite field."], "structure_from_the_learned_potential": {"cubic_cell_side_angstrom": 14.378, "positions_angstrom": {"Ge": [[7.479, 4.072, 3.855], [9.732, 9.933, 9.072], [1.07, 14.35, 6.911], [7.468, 7.013, 7.235], [3.656, 3.951, 1.858], [13.547, 12.33, 4.171], [10.624, 6.562, 9.318], [10.99, 3.749, 5.46], [9.722, 10.247, 12.638], [1.602, 11.06, 0.73], [8.635, 13.98, 9.231], [4.269, 12.919, 8.723], [12.045, 10.076, 1.887], [7.528, 4.075, 10.661], [13.471, 6.599, 7.095], [3.398, 2.379, 8.27], [9.868, 0.842, 3.856], [10.741, 4.054, 2.133], [2.995, 3.407, 5.072], [7.681, 10.557, 14.096], [3.433, 4.111, 12.353], [0.704, 8.205, 4.684], [4.791, 8.836, 6.491], [1.209, 6.619, 9.927], [2.247, 11.303, 5.757], [10.214, 3.455, 13.051], [13.253, 2.853, 13.248], [0.139, 3.995, 0.621], [11.588, 7.074, 13.922], [12.284, 12.122, 0.488], [4.623, 11.297, 12.885], [14.086, 0.137, 0.713], [6.946, 1.3, 7.804], [5.391, 0.644, 11.454], [5.411, 12.013, 2.321], [12.074, 13.538, 11.511], [6.73, 3.715, 14.231], [11.851, 13.398, 8.052], [6.668, 3.351, 6.217], [7.236, 10.11, 8.578], [1.951, 5.27, 13.958], [9.151, 11.919, 2.862], [2.022, 8.294, 12.771]], "Se": [[2.028, 13.442, 4.8], [8.458, 2.384, 2.438], [6.158, 7.946, 9.005], [0.324, 6.62, 12.635], [3.105, 8.054, 10.702], [12.724, 7.227, 4.99], [8.051, 4.749, 7.657], [5.772, 2.528, 9.707], [4.434, 4.359, 6.772], [12.026, 4.107, 11.625], [9.716, 7.982, 7.364], [6.354, 7.24, 5.22], [1.226, 10.552, 12.772], [9.559, 1.951, 6.079], [3.903, 10.384, 0.821], [10.558, 8.264, 1.494], [11.397, 2.016, 0.197], [12.369, 2.904, 3.795], [1.315, 2.465, 6.556], [0.821, 2.173, 1.897], [10.006, 12.926, 0.862], [6.447, 10.704, 6.44], [6.121, 9.291, 12.868], [1.851, 13.341, 1.107]], "Te": [[3.221, 7.331, 0.529], [6.5, 12.932, 14.212], [1.966, 3.899, 10.238], [5.703, 5.451, 12.3], [3.547, 9.796, 4.17], [8.348, 1.927, 12.185], [9.401, 12.576, 11.524], [7.641, 13.522, 4.114], [6.336, 12.131, 10.084], [2.969, 14.346, 10.43], [12.282, 10.205, 12.903], [5.99, 5.434, 2.127], [12.236, 4.346, 7.687], [2.077, 5.305, 3.628], [7.381, 9.981, 2.311], [1.681, 6.667, 7.116], [11.08, 10.792, 4.281], [2.817, 10.868, 8.246], [9.578, 12.458, 7.204], [11.21, 1.017, 9.575], [12.965, 5.825, 1.616], [14.161, 10.463, 6.056], [0.14, 9.139, 1.938], [9.086, 8.165, 11.238], [9.601, 5.671, 4.299], [0.174, 0.796, 12.46], [12.903, 14.37, 5.851], [12.847, 8.079, 9.174], [4.875, 0.039, 6.674], [9.177, 5.486, 14.199], [4.238, 1.958, 13.583], [4.367, 1.9, 3.507], [13.345, 12.065, 9.625]]}}, "structure_relaxed_by_dft": {"cubic_cell_side_angstrom": 14.418, "positions_angstrom": {"Ge": [[7.504, 4.093, 3.834], [9.825, 10.192, 9.282], [1.137, 14.252, 6.8], [7.596, 7.039, 7.203], [3.662, 3.973, 1.819], [13.521, 12.138, 4.189], [10.455, 6.545, 9.388], [10.957, 3.807, 5.455], [9.752, 10.124, 12.803], [1.6, 11.179, 0.707], [8.603, 14.233, 9.298], [4.233, 13.02, 8.681], [12.107, 10.061, 1.882], [7.57, 3.904, 10.748], [13.34, 6.513, 7.3], [3.267, 2.33, 8.252], [10.049, 0.993, 3.763], [10.784, 4.175, 2.048], [3.042, 3.362, 5.056], [7.639, 10.592, 14.138], [3.455, 4.063, 12.372], [0.511, 8.016, 4.914], [5.196, 9.094, 6.423], [1.227, 6.621, 10.058], [2.211, 11.164, 5.762], [10.185, 3.391, 13.03], [13.308, 2.924, 13.25], [0.191, 4.046, 0.58], [11.611, 7.144, 13.899], [12.441, 12.104, 0.487], [4.557, 11.443, 13.16], [14.144, 0.18, 0.727], [6.889, 1.337, 7.856], [5.287, 0.635, 11.433], [5.672, 12.278, 2.425], [12.003, 13.656, 11.648], [6.778, 3.81, 14.297], [11.912, 13.524, 8.155], [6.71, 3.348, 6.221], [7.389, 10.365, 8.562], [2.055, 5.295, 13.989], [9.281, 11.966, 2.826], [2.134, 8.32, 12.79]], "Se": [[2.122, 13.253, 4.693], [8.475, 2.43, 2.393], [6.102, 8.175, 8.769], [0.401, 6.649, 12.664], [3.226, 7.985, 10.731], [12.594, 7.159, 5.179], [7.983, 4.766, 7.743], [5.682, 2.553, 9.725], [4.436, 4.291, 6.81], [12.015, 4.168, 11.67], [9.762, 8.004, 7.417], [6.353, 7.259, 5.23], [1.315, 10.556, 12.776], [9.523, 1.997, 5.998], [3.86, 10.49, 1.029], [10.571, 8.274, 1.461], [11.458, 2.122, 0.226], [12.289, 2.923, 3.73], [1.289, 2.364, 6.411], [0.869, 2.191, 1.838], [10.152, 12.935, 0.819], [6.772, 10.889, 6.294], [6.041, 9.423, 12.884], [1.91, 13.48, 0.957]], "Te": [[3.256, 7.424, 0.551], [6.622, 13.047, 14.34], [1.924, 3.9, 10.277], [5.717, 5.41, 12.255], [3.486, 9.393, 4.391], [8.364, 1.725, 12.253], [9.419, 12.255, 11.363], [7.772, 13.595, 4.076], [6.275, 12.256, 10.079], [2.859, 14.355, 10.432], [12.344, 10.037, 12.987], [6.016, 5.472, 2.086], [12.183, 4.206, 7.716], [2.12, 5.28, 3.647], [7.428, 10.067, 2.332], [1.539, 6.651, 7.143], [11.08, 10.713, 4.298], [3.104, 10.741, 8.175], [9.6, 12.647, 7.293], [11.186, 1.087, 9.68], [13.03, 5.903, 1.537], [14.168, 10.435, 6.227], [0.268, 9.463, 2.259], [8.959, 8.201, 11.188], [9.555, 5.736, 4.299], [0.082, 0.796, 12.453], [12.938, 14.311, 5.864], [12.748, 7.948, 9.417], [4.858, 0.1, 6.626], [9.087, 5.483, 14.031], [4.204, 1.899, 13.601], [4.435, 1.927, 3.428], [13.384, 12.208, 9.771]]}}, "structure_as_vasp_had_left_it": {"cubic_cell_side_angstrom": 14.415, "positions_angstrom": {"Ge": [[7.491, 4.066, 3.808], [9.846, 10.21, 9.293], [1.099, 14.263, 6.817], [7.57, 7.038, 7.223], [3.646, 3.952, 1.817], [13.487, 12.08, 4.177], [10.458, 6.541, 9.364], [10.946, 3.809, 5.439], [9.786, 10.168, 12.854], [1.587, 11.177, 0.716], [8.621, 14.241, 9.308], [4.228, 13.001, 8.711], [12.064, 10.027, 1.881], [7.579, 3.935, 10.687], [13.361, 6.533, 7.277], [3.261, 2.318, 8.247], [10.036, 0.957, 3.783], [10.753, 4.138, 2.042], [3.026, 3.355, 5.056], [7.644, 10.626, 14.145], [3.452, 4.103, 12.368], [0.57, 8.03, 4.894], [5.134, 9.077, 6.44], [1.215, 6.625, 10.054], [2.216, 11.184, 5.772], [10.203, 3.394, 12.999], [13.317, 2.909, 13.233], [0.177, 4.036, 0.586], [11.588, 7.081, 13.819], [12.45, 12.156, 0.654], [4.566, 11.465, 13.125], [14.145, 0.198, 0.707], [6.889, 1.314, 7.839], [5.347, 0.656, 11.432], [5.624, 12.257, 2.437], [12.011, 13.608, 11.617], [6.745, 3.746, 14.222], [11.905, 13.52, 8.123], [6.707, 3.319, 6.195], [7.394, 10.312, 8.595], [2.04, 5.312, 14.004], [9.252, 11.957, 2.865], [2.134, 8.327, 12.794]], "Se": [[2.103, 13.283, 4.718], [8.489, 2.391, 2.37], [6.144, 8.136, 8.857], [0.386, 6.667, 12.69], [3.225, 7.983, 10.736], [12.629, 7.177, 5.148], [8.0, 4.75, 7.705], [5.687, 2.562, 9.701], [4.43, 4.275, 6.804], [12.048, 4.179, 11.652], [9.75, 7.999, 7.404], [6.313, 7.233, 5.25], [1.336, 10.574, 12.77], [9.509, 2.007, 6.003], [3.862, 10.499, 0.994], [10.518, 8.269, 1.365], [11.454, 2.084, 0.186], [12.269, 2.89, 3.719], [1.269, 2.378, 6.419], [0.879, 2.191, 1.85], [10.136, 12.969, 0.881], [6.765, 10.847, 6.332], [6.061, 9.443, 12.88], [1.897, 13.482, 0.996]], "Te": [[3.26, 7.44, 0.565], [6.614, 13.077, 14.362], [1.921, 3.901, 10.279], [5.729, 5.437, 12.228], [3.514, 9.499, 4.323], [8.37, 1.739, 12.201], [9.412, 12.273, 11.353], [7.732, 13.582, 4.121], [6.275, 12.231, 10.098], [2.893, 14.357, 10.492], [12.383, 10.27, 13.01], [6.015, 5.435, 2.048], [12.172, 4.236, 7.7], [2.111, 5.28, 3.647], [7.403, 10.06, 2.33], [1.568, 6.635, 7.152], [11.042, 10.655, 4.321], [3.086, 10.727, 8.2], [9.59, 12.612, 7.304], [11.194, 1.095, 9.654], [12.976, 5.869, 1.527], [14.176, 10.414, 6.232], [0.237, 9.409, 2.235], [9.045, 8.197, 11.271], [9.553, 5.73, 4.233], [0.116, 0.796, 12.427], [12.915, 14.293, 5.822], [12.751, 7.948, 9.405], [4.829, 0.081, 6.641], [9.154, 5.486, 14.07], [4.283, 1.962, 13.633], [4.424, 1.904, 3.435], [13.39, 12.19, 9.721]]}}, "notes_on_the_results": {"why_null": "Values of youngs_modulus_gpa, bulk_modulus_gpa and shear_modulus_gpa that aren't known to be sound are left out."}, "run_times": ["melt and quench on a learned NEP in LAMMPS, and an anneal on PET-MAD-S 1.6, 6 runs (100 atoms): 943 to 1,061 s each on 4 vCPUs (AMD EPYC).", "r²SCAN+rVV10 relaxation in our DFT code, 6 runs (100 atoms): 75 to 546 s each on 8 vCPUs (AMD EPYC, Intel Xeon).", "r²SCAN optical spectrum and HSE06 levels in our DFT code, 6 runs (100 atoms): 129 to 465 s each on 16 vCPUs (AMD EPYC, Intel Xeon)."]}